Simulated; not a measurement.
{"formula": "AmV(PO4)2", "space_group": "C2/m", "property": "Bader charges", "method": {"name": "r²SCAN+U (U = 1 eV on V), with Bader's analysis of the density", "program": "our DFT code", "known_error": "In our tests on over 100 crystals, our DFT code's and VASP's mean charges of an element differed by 0.01 e in the median, and by about 0.3 e at most, in perchlorates, where our DFT code's match a calculation with all the electrons."}, "notes": ["Sites are numbered by element in the order of the structure's list, and are given only where an element's atoms differ by 0.05 e or more.", "A Bader charge is not an oxidation state: in a salt it's usually smaller, and in an alloy it also counts how the atoms share the space.", "Our own script averages the atoms' charges, and gives any maximum of the density on a bond between two like atoms of a non-metal or metalloid to those atoms.", "The values leave out spin–orbit coupling.", "The remaining notes are on the crystal's structure and ground state.", "Nearly all the compounds of Am from which the hull is built are copies of like elements' compounds, so a missing competing phase is likelier than usual.", "A partly filled 5f shell has several states in r²SCAN, and a calculation can end in one that is up to 0.1 eV per atom above the lowest, with another gap and another ranking of the magnetic orders. In our tests against measurement, r²SCAN bound trivalent americium too weakly, by about 0.8 eV for each Am atom, and tetravalent by 0.4. So it can make americium divalent where it really isn't.", "The ground state's moments on americium are the spins alone, without the orbital moments that spin–orbit coupling brings. In trivalent americium, the usual kind, the orbital moment cancels the spin, so americium may really have no moment.", "r²SCAN puts the filled 5f levels of americium too high and the empty ones too low, so the real gap may be much wider than r²SCAN's, as it was by 1.5 to 2 eV in our tests of three dioxides.", "r²SCAN+U can choose the wrong magnetic order, or give one to a crystal that really has none."], "caution": "The crystal's structure or ground state is in some doubt; see the notes after the results.", "values": {"mean_charges_e": {"Am": 2.26, "V": 2.06, "P": 3.88, "O": -1.51}, "charges_of_unlike_sites_e": {"O1": -1.48, "O2": -1.55, "O3": -1.5}, "mean_basin_volumes_Å3": {"Am": 18.3, "V": 8.0, "P": 2.8, "O": 14.4}}, "structure": {"cell": {"a": 7.937, "b": 5.226, "c": 7.126, "beta": 94.18}, "sites": [["Am", "2a", 0, 0, 0], ["V", "2c", 0, 0, 0.5], ["P", "4i", 0.3679, 0, 0.7278], ["O", "4i", 0.2395, 0, 0.56], ["O", "4i", 0.2991, 0, 0.9228], ["O", "8j", 0.0214, 0.2556, 0.2831]], "relaxed_in": "r²SCAN+U (U = 1 eV on V)", "starting_structure": "a guess, made by putting other elements into another crystal's structure, with its cell estimated from like compounds, by learned potentials and a fit to DFT's volumes"}, "ground_state": {"method": "r²SCAN+U", "program": "our DFT code", "energy_above_hull_meV_per_atom": 22, "magnetic_order": "antiferromagnetic"}, "notes_on_the_results": {"notes": ["The remaining notes are on the crystal's structure and ground state.", "In its magnetic order, a distortion strains the crystal by up to 0.2%, which is averaged out in the structure that is given."]}, "run_times": {"this_property": ["Our DFT code, r²SCAN+U single point with Bader charges (24 atoms, 144 k-points, spin-polarised): 67 s on 16 vCPUs (Intel Xeon)."]}}